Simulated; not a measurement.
{"material": "amorphous Si₅₆B₃₄Mg₁₀ oxide", "family": "silicate glasses and oxynitrides", "design": {"base": "Si", "second": "B", "second_percent": 34, "third": "Mg", "third_percent": 10, "fourth": null, "fourth_percent": 0, "nitrogen": 0}, "nominal_atomic_percent": {"B": 12.45, "Mg": 3.66, "O": 63.37, "Si": 20.51}, "method": "One cell of this glass, which learned potentials quenched from the melt and DFT then relaxed. One cell's values scatter about the glass's. Springs kept the hot anions from pairing. So fast a quench leaves more disorder than a real glass has, and the composition may really crystallise or unmix. VASP then calculated the cells in r²SCAN+rVV10 at one k-point, without spin. A cell counts as relaxed if no force is over 0.15 eV/Å. A learned potential proposes how the ions follow a strain or a field, and directions in which it slides are pinned. That can leave one cell's modulus a fifth too high. The moduli are Voigt's averages, an upper bound. Neighbours are counted within 1.32 times the cation's usual distance to its three nearest anions, and their means are over the cations. The mean bond length averages each kind of bond's median. The formation energy is from the elements' crystals and molecules, whose runs had their own cutoff and k-meshes, with no correction. The electrons' responses are plain r²SCAN's. The spectrum is of independent electrons on a finer mesh, with the empty bands raised by HSE06's shift. Tauc's line is fitted where α is 30,000 to 200,000 per cm, and no gap is given where it ends well below the cells' lowest transitions. The index is at 633 nm, from ε∞ in a finite field, with that spectrum's dispersion.", "check_against_measurements": {"summary": "Against measurements on dense films and bulk glasses of oxides and oxynitrides, this method's mean error, and its root-mean-square error in a change, were: density 1% low and 5% (45 cases); Young's modulus 18% low and 21% (29 cases); index 1% high and 3% (34 cases); dielectric constant κ 3% low and 37% (76 cases); Tauc gap 13% low and 23% (31 cases, and 1 with no value). Over amorphous materials of all sorts, they were 1% high and 2% for 50 bond lengths, and 1% high and 13% for 53 coordination numbers. No formation energy or thermal conductivity was compared.", "properties": {"density": {"bar": "met", "least_change_taken_as_resolved": "12%"}, "Young's modulus": {"bar": "missed, with an error in a change of 21% (23% among films), against a bar of 11% and 64% for predicting no change", "least_change_taken_as_resolved": "26%"}, "refractive index": {"bar": "missed, with an error in a change of 4.1% among films, against a bar of 3.5% and 19% for predicting no change", "least_change_taken_as_resolved": "7%"}, "dielectric constant κ": {"bar": "missed, with an error in a change of 37% (45% among films), against a bar of 15% and 90% for predicting no change", "least_change_taken_as_resolved": "57%"}, "Tauc gap": {"bar": "missed, with an error in a change of 23%, against a bar of 9% and 39% for predicting no change", "least_change_taken_as_resolved": "26%"}, "mean bond length": {"bar": "missed, with an error in a change of 2.7% among films, against a bar of 2% and 22% for predicting no change", "least_change_taken_as_resolved": "4%"}, "mean coordination number": {"bar": "missed, with an error in a change of 13% (15% among films), against a bar of 10% and 69% for predicting no change", "least_change_taken_as_resolved": "17%"}}}, "caution": "Some of these results are doubtful; see the notes after them.", "atoms_in_the_cell": {"B": 12, "Mg": 4, "O": 62, "Si": 20}, "density_g_per_cm3": 2.179, "youngs_modulus_gpa": 50.506, "mean_coordination": 3.75, "mean_bond_length_angstrom": 1.618, "formation_energy_ev_per_atom": -2.815, "static_dielectric_constant": 4.432, "refractive_index": 1.482, "tauc_gap_ev": 7.542, "bulk_modulus_gpa": 40.668, "shear_modulus_gpa": 19.53, "electronic_dielectric_constant": 2.172, "hse06_gap_between_levels_at_gamma_ev": 6.028, "failures": [], "structure_from_the_learned_potential": {"cubic_cell_side_angstrom": 11.065, "positions_angstrom": {"B": [[4.78, 6.453, 2.825], [0.9, 5.893, 3.554], [6.475, 2.065, 1.074], [8.894, 10.365, 4.003], [5.596, 8.593, 1.948], [5.841, 7.779, 5.985], [1.088, 3.425, 9.15], [4.245, 9.804, 5.725], [2.844, 5.841, 0.205], [0.701, 8.077, 4.469], [9.689, 6.766, 10.455], [5.914, 5.73, 7.271]], "Mg": [[4.593, 3.448, 3.052], [10.661, 1.133, 8.693], [8.021, 8.625, 0.049], [1.682, 6.341, 9.072]], "O": [[11.038, 5.304, 2.769], [3.395, 10.225, 4.776], [4.106, 2.902, 10.106], [8.103, 10.511, 10.944], [9.811, 8.186, 10.071], [5.586, 3.138, 1.231], [0.943, 9.395, 4.552], [6.299, 0.461, 4.487], [8.483, 1.14, 8.879], [10.52, 1.399, 6.816], [0.806, 1.948, 1.556], [8.179, 6.553, 10.378], [1.627, 5.119, 4.389], [6.44, 1.147, 2.06], [7.937, 10.13, 3.043], [10.487, 5.893, 9.6], [1.621, 5.633, 0.839], [10.689, 2.682, 4.455], [6.516, 8.212, 1.126], [6.6, 6.301, 8.295], [3.879, 4.984, 0.681], [9.647, 0.422, 3.929], [10.623, 4.005, 0.506], [1.867, 4.455, 9.129], [4.601, 7.651, 2.439], [8.387, 4.442, 8.861], [4.952, 5.323, 3.296], [2.947, 1.028, 0.503], [7.168, 8.041, 6.049], [9.296, 8.482, 7.501], [10.794, 3.404, 8.741], [9.366, 2.391, 2.127], [8.009, 2.517, 4.218], [3.027, 6.733, 10.324], [1.97, 11.016, 2.728], [10.862, 10.295, 8.857], [4.929, 8.651, 5.49], [5.396, 9.835, 2.531], [9.909, 1.529, 10.826], [1.156, 7.263, 3.478], [10.121, 6.61, 0.734], [5.73, 4.365, 7.249], [1.28, 3.268, 6.313], [1.622, 5.917, 6.833], [10.137, 5.548, 7.12], [7.285, 2.015, 0.001], [4.408, 10.463, 6.91], [4.303, 2.085, 7.055], [5.962, 0.683, 8.557], [10.973, 7.454, 5.436], [3.415, 0.583, 9.033], [5.541, 2.967, 4.927], [5.397, 6.518, 6.289], [1.474, 2.144, 9.596], [3.57, 4.358, 5.846], [0.51, 7.738, 8.087], [7.211, 1.852, 6.603], [9.078, 9.503, 5.033], [1.461, 0.88, 5.164], [7.645, 10.412, 7.062], [3.136, 2.341, 2.828], [6.142, 4.708, 10.295]], "Si": [[1.991, 4.623, 5.864], [0.17, 6.717, 6.821], [0.056, 5.421, 1.153], [4.497, 0.684, 7.863], [7.371, 0.746, 7.774], [9.934, 4.773, 8.558], [10.4, 8.829, 8.678], [7.312, 5.489, 9.514], [8.39, 0.917, 10.529], [1.921, 10.674, 4.299], [2.987, 1.701, 10.118], [6.505, 10.888, 2.977], [8.316, 9.115, 6.401], [6.802, 1.901, 5.053], [0.41, 1.992, 5.733], [2.268, 1.359, 1.962], [10.494, 2.469, 0.973], [4.903, 3.985, 11.013], [9.461, 2.02, 3.685], [4.769, 3.439, 6.338]]}}, "structure_relaxed_by_dft": {"cubic_cell_side_angstrom": 11.071, "positions_angstrom": {"B": [[4.765, 6.45, 2.831], [0.901, 5.892, 3.55], [6.482, 2.057, 1.082], [8.899, 10.363, 4.001], [5.589, 8.596, 1.93], [5.833, 7.795, 6.003], [1.1, 3.443, 9.145], [4.249, 9.828, 5.717], [2.836, 5.835, 0.211], [0.713, 8.086, 4.469], [9.695, 6.773, 10.454], [5.9, 5.736, 7.285]], "Mg": [[4.607, 3.446, 3.069], [10.671, 1.15, 8.708], [8.026, 8.618, 0.037], [1.776, 6.369, 9.003]], "O": [[11.031, 5.314, 2.768], [3.405, 10.257, 4.762], [4.116, 2.898, 10.11], [8.122, 10.509, 10.952], [9.805, 8.195, 10.06], [5.588, 3.131, 1.24], [0.957, 9.406, 4.554], [6.313, 0.44, 4.498], [8.494, 1.134, 8.889], [10.515, 1.411, 6.83], [0.81, 1.986, 1.555], [8.179, 6.553, 10.391], [1.626, 5.106, 4.379], [6.439, 1.144, 2.074], [7.941, 10.13, 3.036], [10.48, 5.897, 9.598], [1.621, 5.605, 0.851], [10.689, 2.682, 4.461], [6.506, 8.22, 1.098], [6.587, 6.297, 8.316], [3.882, 4.981, 0.682], [9.657, 0.414, 3.924], [10.601, 4.017, 0.498], [1.88, 4.477, 9.115], [4.601, 7.644, 2.425], [8.386, 4.441, 8.861], [4.932, 5.325, 3.321], [2.94, 1.043, 0.51], [7.168, 8.033, 6.076], [9.321, 8.476, 7.493], [10.807, 3.412, 8.75], [9.371, 2.381, 2.129], [8.012, 2.498, 4.221], [3.022, 6.746, 10.35], [1.958, 11.044, 2.73], [10.88, 10.309, 8.849], [4.949, 8.683, 5.484], [5.394, 9.834, 2.529], [9.924, 1.532, 10.832], [1.164, 7.262, 3.483], [10.132, 6.626, 0.729], [5.729, 4.368, 7.242], [1.269, 3.276, 6.321], [1.628, 5.924, 6.826], [10.146, 5.547, 7.116], [7.299, 2.006, 0.011], [4.397, 10.476, 6.911], [4.306, 2.084, 7.069], [5.967, 0.68, 8.562], [10.994, 7.465, 5.442], [3.419, 0.58, 9.047], [5.541, 2.951, 4.929], [5.357, 6.546, 6.33], [1.486, 2.159, 9.594], [3.566, 4.345, 5.844], [0.522, 7.736, 8.094], [7.216, 1.842, 6.61], [9.067, 9.506, 5.039], [1.458, 0.888, 5.173], [7.655, 10.405, 7.085], [3.137, 2.358, 2.839], [6.15, 4.694, 10.309]], "Si": [[1.989, 4.622, 5.856], [0.166, 6.722, 6.822], [0.05, 5.425, 1.151], [4.499, 0.679, 7.872], [7.38, 0.739, 7.784], [9.936, 4.776, 8.559], [10.417, 8.838, 8.677], [7.314, 5.484, 9.526], [8.406, 0.912, 10.539], [1.924, 10.692, 4.302], [2.99, 1.702, 10.125], [6.508, 10.884, 2.979], [8.319, 9.11, 6.409], [6.805, 1.887, 5.06], [0.403, 1.996, 5.743], [2.262, 1.38, 1.968], [10.495, 2.482, 0.973], [4.907, 3.979, 11.028], [9.467, 2.011, 3.688], [4.77, 3.432, 6.338]]}}, "notes_on_the_results": {"known_limit": "Over the 6 cells of amorphous Si₅₆B₃₄Mg₁₀ oxide, 4 of the 72 B atoms have only two neighbours. The learned potential's fast quench often leaves such atoms, so boron's coordination here, and the properties that depend on it, needn't be a real glass's."}, "run_times": ["melt and quench on the learned potential PET-MAD-S 1.6 (with VASP's single points, to correct its pressure), 6 runs (96 to 98 atoms): 7,489 to 9,082 s each on 4 vCPUs (AMD EPYC).", "r²SCAN+rVV10 relaxation in VASP, 6 runs (96 to 98 atoms): 270 to 369 s each on 16 vCPUs (AMD EPYC, Intel Xeon).", "r²SCAN response to a field in VASP, 4 runs (96 to 98 atoms): 1,292 to 2,083 s each on 16 vCPUs (AMD EPYC).", "r²SCAN response to a field in VASP (again, by damped steps, as the Born charges had missed their sum rule), 2 runs (96 to 98 atoms): 1,346 to 1,500 s each on 16 vCPUs (AMD EPYC).", "r²SCAN+rVV10 force constants in VASP, 4 runs (96 to 98 atoms): 392 to 869 s each on 16 vCPUs (AMD EPYC, Intel Xeon).", "r²SCAN+rVV10 elastic constants in VASP, 5 runs (96 to 98 atoms): 855 to 1,111 s each on 16 vCPUs (AMD EPYC, Intel Xeon).", "HSE06 levels in VASP, 4 runs (96 to 98 atoms): 127 to 220 s each on 16 vCPUs (AMD EPYC).", "r²SCAN optical spectrum in VASP, 4 runs (96 to 98 atoms): 481 to 703 s each on 16 vCPUs (AMD EPYC, Intel Xeon).", "r²SCAN+rVV10 elastic constants in VASP, with no result: 810 s on 16 vCPUs (AMD EPYC)."]}